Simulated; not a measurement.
{"reaction": "Cu(dmae)2 → Cu(dmae) + dmae", "what": "Loss of dmae from bis(2-dimethylaminoethoxo)copper as a radical, in the gas", "ligands": {"dmae": "2-dimethylaminoethoxo"}, "about": "Each species is calculated as one uncharged molecule in vacuum, in its lowest form found, whatever its form in a real solid, liquid or vapour. Molecules are chosen to fill series, and some have never been made.", "series": ["Loss of dmae from M(dmae)2 as a radical, in the gas", "Loss of X from CuX2 as a radical, in the gas"], "method": {"program": "The DFT code, in Gaussian basis sets, with all electrons and scalar relativity (X2C).", "structures": "Shapes, conformers and spins were searched with the learned potential OrbMol-v2. The lowest few of each spin were then relaxed in PBE0-D3(BJ), which also gave the harmonic vibrations. That used x2c-TZVPPall on C and H, and the energies' basis on other atoms.", "energies": "Single points on those structures, each with a search for lower electronic states, in x2c-TZVPPall (quadruple zeta from K on) with added diffuse functions, and with no counterpoise correction. Open shells are unrestricted, and so is a singlet where that lowers it. Each species has the spin that is lowest in ωB97M-V, which is the main method. ωB97M(2) is a double hybrid. Its second-order term can fail badly for a partly filled d shell, above all in the first row.", "thermal_terms": "An ideal gas at 1 bar, of rigid rotors with PBE0-D3(BJ)'s unscaled harmonic vibrations. The entropy of modes under about 100 cm⁻¹ is damped by Grimme's formula. Only one conformer counts, so entropies and free energies of floppy molecules are rough. All the methods share these terms, and the spin–orbit shift.", "charges_and_bond_orders": "Intrinsic charges and spin populations come from the DFT code's own form of intrinsic atomic orbitals, and bond orders are Wiberg–Mayer indices in similar orbitals.", "spin_orbit_coupling": "Only degenerate radicals' first-order lowering is counted, from their PBE0 orbitals, or for a free atom from the DFT code's built-in PBE atom."}, "check_against_measurements": "This reaction counts as unchecked, as the check had too few cases like it. On 30 measured transition metals' bond enthalpies (nearly all to F, Cl or methyl, and none of them to Zr or Hf), ωB97M-V is off by a mean of 18 kJ/mol (4.8%), and passes the marks that were set beforehand.", "check_of_the_search": "Of 139 random reactions that were searched again, with 2.5 times the effort and other random starts, 0 of 263 species and 2 of 32 saddles came out over 4 kJ/mol lower. The largest fall in a barrier was 41 kJ/mol (13%). The reaction enthalpies moved by a mean of 0.1 kJ/mol (0.04%). That leaves out 1 whose repeat hadn't ended.", "products_less_reactants": {"enthalpy_at_298_K_kJ_per_mol": {"ωB97M-V": 353.5, "PBE0-D3(BJ)": 344.5, "r²SCAN-D4": 359.2, "ωB97M(2)": 345.0}, "agreement": "The 4 values agree on its sign. They span 15 kJ/mol, or 4% of ωB97M-V's.", "its_parts_kJ_per_mol": {"ωB97M-V electronic energy": 367.7, "spin–orbit shift": 0.0, "PBE0-D3(BJ) zero-point energy": -16.6, "heating to 298 K": 2.4}, "PBE0-D3(BJ)_entropy_at_298_K_J_per_mol_K": 222, "ωB97M-V_Gibbs_energy_at_1_bar_kJ_per_mol": {"298 K": 287, "500 K": 241, "700 K": 195}, "D3(BJ)_dispersion's_part_of_PBE0's_value_kJ_per_mol": 22.0}, "the_broken_bond_in_PBE0-D3(BJ)": {"ligand": "dmae", "binds": "by 2 of its 2 possible donor atoms", "distances_Å": {"Cu–O": 1.865, "Cu–N": 2.063}, "sum_of_those_bonds'_orders": 0.64, "ligand's_intrinsic_charge_e": -0.59, "ligand's_Bader_charge_e": -0.55, "electronic_energy_to_part_the_unrelaxed_fragments_kJ_per_mol": 413, "their_relaxation_afterwards_kJ_per_mol": {"the rest": -18, "the ligand": -35}}, "ceilings_on_the_rate": {"method": "A rough ceiling, as no path was searched: the equilibrium constant, times the rate at which the two products would rejoin if every collision of hard spheres 5 Å across did so, and at most kT/h. A barrier to rejoining, a change of spin or the need to line up makes the real rate lower, perhaps by powers of ten. It's the forward rate alone, in the high-pressure limit, so a small molecule at a reactor's pressure can be far slower, and a surface far faster. The rates aren't checked against measurements, and an error of 10 kJ/mol changes one 8-fold at 300 °C. The methods share their entropies, whose error can be tenfold too, and isn't in the spread.", "200 °C": {"log10_of_the_rate_per_s": {"ωB97M-V": -17.6, "PBE0-D3(BJ)": -16.6, "r²SCAN-D4": -18.2, "ωB97M(2)": -16.6}, "spread_across_methods_in_powers_of_ten": 1.6, "in_ωB97M-V": {"set_by": "the products' parting", "ΔH_kJ_per_mol": 352, "log10_of_the_prefactor_of_exp(−ΔH/RT)_per_s": 21.3}}, "300 °C": {"log10_of_the_rate_per_s": {"ωB97M-V": -10.8, "PBE0-D3(BJ)": -9.9, "r²SCAN-D4": -11.3, "ωB97M(2)": -10.0}, "spread_across_methods_in_powers_of_ten": 1.3, "in_ωB97M-V": {"set_by": "the products' parting", "ΔH_kJ_per_mol": 351, "log10_of_the_prefactor_of_exp(−ΔH/RT)_per_s": 21.3}}, "400 °C": {"log10_of_the_rate_per_s": {"ωB97M-V": -6.0, "PBE0-D3(BJ)": -5.3, "r²SCAN-D4": -6.4, "ωB97M(2)": -5.3}, "spread_across_methods_in_powers_of_ten": 1.1, "in_ωB97M-V": {"set_by": "the products' parting", "ΔH_kJ_per_mol": 350, "log10_of_the_prefactor_of_exp(−ΔH/RT)_per_s": 21.2}}}, "species": [{"species": "Cu(dmae)2", "name": "bis(2-dimethylaminoethoxo)copper", "formula": "C8H20CuN2O2", "spin": "doublet", "⟨S²⟩_in_ωB97M-V": 0.753, "starts_relaxed": {"by the learned potential": 32, "by DFT, until clearly higher": 1}, "in_PBE0-D3(BJ)": {"bonds_to_the_centre": [{"ligand": "dmae", "count": 2, "binds": "by 2 of its 2 possible donor atoms", "distances_Å": {"Cu–O": 1.865, "Cu–N": 2.063}, "sum_of_those_bonds'_orders": 0.64, "ligand's_intrinsic_charge_e": -0.59}], "angles_degrees": {"N–Cu–N": [180], "N–Cu–O": [87, 93], "O–Cu–O": [177]}, "centre's_charge_e": {"intrinsic": 1.18, "Bader": 1.1}, "centre's_intrinsic_spin_population": 0.63, "dipole_moment_D": 0.02, "highest_filled_level_eV": -5.53, "orbital_gap_eV": 4.6, "zero_point_energy_kJ_per_mol": 762.3, "entropy_at_298_K_J_per_mol_K": 513, "strongest_harmonic_infrared_bands_[cm⁻¹,km/mol]": [[1152, 324], [2906, 241], [2975, 157], [3002, 157], [3008, 327]], "atoms_Å": "Cu 0.000 0.000 0.000; O 1.787 0.174 0.506; C 2.577 0.708 -0.490; C 2.062 0.283 -1.858; N 0.608 0.494 -1.908; C -0.041 -0.317 -2.930; C 0.264 1.900 -2.099; H 3.620 0.367 -0.402; H 2.619 1.812 -0.443; H 2.231 -0.790 -1.975; H 2.563 0.805 -2.686; H 0.222 -1.365 -2.784; H -1.120 -0.214 -2.825; H 0.273 -0.009 -3.936; H 0.741 2.509 -1.332; H -0.817 2.010 -2.017; H 0.596 2.252 -3.085; O -1.799 -0.072 -0.485; C -2.642 -0.209 0.599; C -1.967 -1.025 1.692; N -0.607 -0.509 1.905; C 0.273 -1.488 2.531; C -0.605 0.727 2.682; H -2.952 0.769 1.012; H -3.574 -0.723 0.320; H -1.865 -2.055 1.343; H -2.535 -1.033 2.633; H 1.287 -1.092 2.538; H 0.264 -2.409 1.950; H -0.053 -1.712 3.556; H -0.961 0.545 3.705; H 0.410 1.120 2.713; H -1.256 1.464 2.213"}}, {"species": "Cu(dmae)", "name": "(2-dimethylaminoethoxo)copper", "formula": "C4H10CuNO", "spin": "singlet", "spins_tried": ["singlet", "triplet"], "starts_relaxed": {"by the learned potential": 30, "by DFT, until clearly higher": 2}, "in_PBE0-D3(BJ)": {"bonds_to_the_centre": [{"ligand": "dmae", "count": 1, "binds": "by 2 of its 2 possible donor atoms", "distances_Å": {"Cu–O": 1.864, "Cu–N": 2.062}, "sum_of_those_bonds'_orders": 0.68, "ligand's_intrinsic_charge_e": -0.64}], "angles_degrees": {"N–Cu–O": [97]}, "centre's_charge_e": {"intrinsic": 0.64, "Bader": 0.57}, "dipole_moment_D": 5.3, "highest_filled_level_eV": -5.18, "orbital_gap_eV": 3.73, "zero_point_energy_kJ_per_mol": 377.4, "entropy_at_298_K_J_per_mol_K": 379, "strongest_harmonic_infrared_bands_[cm⁻¹,km/mol]": [[1126, 108], [2889, 114], [2943, 84], [2989, 101], [2998, 104]], "atoms_Å": "Cu 0.000 0.000 0.000; O -1.025 0.846 -1.307; C -1.038 2.158 -0.882; C 0.226 2.583 -0.113; N 0.537 1.700 1.037; C -0.393 1.941 2.137; C 1.906 1.908 1.489; H -1.101 2.853 -1.738; H -1.921 2.385 -0.254; H 0.138 3.624 0.236; H 1.076 2.519 -0.796; H -0.309 2.975 2.501; H -1.415 1.771 1.803; H -0.174 1.261 2.960; H 2.127 1.235 2.318; H 2.063 2.941 1.828; H 2.598 1.701 0.674"}}, {"species": "dmae", "name": "2-dimethylaminoethoxyl radical", "formula": "C4H10NO", "smiles": "CN(C)CC[O]", "spin": "doublet", "⟨S²⟩_in_ωB97M-V": 0.758}], "run_times": ["search over shapes, conformers and spins, with the learned potential OrbMol-v2, 3 runs (16 to 33 atoms): 62 to 389 s each on 4 vCPUs (AMD EPYC).", "PBE0-D3(BJ) relaxations and vibrations, in the DFT code (33 atoms): 504 s on 16 vCPUs (AMD EPYC).", "single points in four functionals, with PBE0's charges and bond orders, in the DFT code (33 atoms): 336 s on 16 vCPUs (AMD EPYC).", "PBE0-D3(BJ) relaxations and vibrations, in the DFT code (17 atoms): 261 s on 8 vCPUs (AMD EPYC).", "single points in four functionals, with PBE0's charges and bond orders, in the DFT code (17 atoms): 460 s on 8 vCPUs (AMD EPYC).", "PBE0-D3(BJ) relaxations and vibrations, in the DFT code (16 atoms): 90 s on 4 vCPUs (AMD EPYC).", "single points in four functionals, with PBE0's charges and bond orders, in the DFT code (16 atoms): 119 s on 4 vCPUs (AMD EPYC).", "PBE0-D3(BJ) single points of the two unrelaxed fragments, in the DFT code (17 atoms): 38 s on 8 vCPUs (AMD EPYC)."]}